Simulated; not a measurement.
{"formula": "NiPdPtGa", "space_group": "Pmmm", "property": "relaxed structure and formation energy", "method": {"name": "r²SCAN", "program": "our DFT code", "known_error": "On magnetic metals in our tests, it missed measured formation enthalpies by 0.08 eV per atom and volumes by 2% on average. Its competing phases and elements may have used any of our builds. Put on one zero, their energies agreed within 0.13 meV per atom in nine of ten, but about one magnetic run in fifty ended in another state."}, "notes": ["A learned potential took the relaxation's first steps, and DFT finished it. No distortion of lower symmetry was looked for, except any that an order of spins or orbitals brings, so the crystal may be unstable against one.", "The values with spin–orbit coupling rest on a further run, with no atom moved and the spins started along c. All the others leave it out. In our tests on six compounds, our DFT code and VASP differed by 0.01 eV per atom on average in the coupling's effect on the formation energy.", "The hull is built from a list of measured and predicted phases of these elements, in the same method. Most of those were relaxed by a learned potential and then loosely by DFT, which in a few left the potential's cell as it was.", "In our tests the cohesive energies of 22 transition metals missed by 0.4 eV per atom on average, and a compound carries its elements' errors in proportion.", "The states at the Fermi level are averaged over about 0.1 eV.", "Our list of phases has no other structure of this formula, so none was compared.", "r²SCAN can give a metal moments that are too large, or that the real one lacks, and can choose the wrong order."], "structure": {"cell": {"a": 3.588, "b": 3.913, "c": 3.887}, "sites": [["Ni", "1a", 0, 0, 0], ["Pd", "1d", 0.5, 0, 0.5], ["Pt", "1f", 0.5, 0.5, 0], ["Ga", "1g", 0, 0.5, 0.5]], "relaxed_in": "r²SCAN", "before_relaxation": {"source": "a calculated one from the Alexandria database", "space_group": "Pmmm", "cell": {"a": 3.638, "b": 3.934, "c": 3.935}, "sites": [["Ni", "1a", 0, 0, 0], ["Pd", "1d", 0.5, 0, 0.5], ["Pt", "1f", 0.5, 0.5, 0], ["Ga", "1g", 0, 0.5, 0.5]]}}, "values": {"formation_energy_eV_per_atom": -0.422, "energy_above_hull_meV_per_atom": 59, "cohesive_energy_eV_per_atom": 4.74, "band_gap_eV": 0.0, "states_at_fermi_level_per_eV_per_atom": 0.56, "unenhanced_sommerfeld_coefficient_mJ_per_K2_per_mol_of_atoms": 1.32, "density_g_per_cm3": 13.08, "volume_Å3_per_atom": 13.64, "magnetic_order": "ferromagnetic", "kind_of_order_is_decided_in_this_method": true, "net_moment_μB_per_formula_unit": 0.88, "formation_energy_with_spin_orbit_eV_per_atom": -0.41, "band_gap_with_spin_orbit_eV": 0.0, "states_at_fermi_level_with_spin_orbit_per_eV_per_atom": 0.58, "dimensions_of_bonding": 3, "is_polar": false, "nearest_neighbours_Å": {"Ni–Pd": 2.64, "Pt–Ga": 2.64}, "neighbours": {"Ni": "4 Pd at 2.64 Å, 4 Pt at 2.65 Å and 4 Ga at 2.76 Å [cuboctahedron]", "Pd": "4 Ni at 2.64 Å, 4 Ga at 2.65 Å and 4 Pt at 2.76 Å [cuboctahedron]", "Pt": "4 Ga at 2.64 Å, 4 Ni at 2.65 Å and 4 Pd at 2.76 Å [cuboctahedron]", "Ga": "4 Pt at 2.64 Å, 4 Pd at 2.65 Å and 4 Ni at 2.76 Å [cuboctahedron]"}, "shortest_distances_of_other_pairs_Å": {"Ni–Ni": 3.59, "Pd–Pd": 3.59, "Pt–Pt": 3.59, "Ga–Ga": 3.59}, "lowest_mixture_of_other_formulas": [{"formula": "PdPtGa", "space_group": "Pnma", "share_of_atoms": 0.45, "formation_energy_eV_per_atom": -0.641, "structure_is_from": "Alexandria"}, {"formula": "Ni3Pt", "space_group": "Pm-3m", "share_of_atoms": 0.2, "formation_energy_eV_per_atom": -0.09, "structure_is_from": "the Materials Project"}, {"formula": "Ni2PtGa", "space_group": "P4/mmm", "share_of_atoms": 0.2, "formation_energy_eV_per_atom": -0.391, "structure_is_from": "the Materials Project"}, {"formula": "Pd2Ga", "space_group": "Pnma", "share_of_atoms": 0.15, "formation_energy_eV_per_atom": -0.645, "structure_is_from": "the Materials Project"}], "energy_above_that_mixture_meV_per_atom": 59}, "notes_on_the_results": {"notes": ["The formation energy is relative to ferromagnetic fcc Ni, fcc Pd (ferromagnetic in r²SCAN, unlike the real metal; the moments lower that metal by about 10 meV per Pd atom), fcc Pt and α-Ga."]}, "run_times": {"relaxation_and_ground_state": ["The learned potential PET-OMat, first guess at the structure, which DFT may not use (4 atoms): 13 s on 4 vCPUs (AMD EPYC).", "Our DFT code, r²SCAN single point, 16 runs: from 6 s (4 atoms, 160 k-points, spin-polarised) to 16 s (8 atoms, 320 k-points, spin-polarised, light settings) on 4 vCPUs (AMD EPYC), summing to 3.1 min.", "Our DFT code, r²SCAN single point, 4 runs (spin-polarised): from 15 s (8 atoms, 800 k-points) to 83 s (16 atoms, 1,014 k-points) on 16 vCPUs (AMD EPYC), summing to 2.2 min.", "Our DFT code, r²SCAN relaxation, 6 runs (spin-polarised): from 10 s (4 atoms, 640 k-points, 5 steps) to 1.9 min (16 atoms, 1,014 k-points, 4 steps) on 16 vCPUs (AMD EPYC), summing to 3.6 min.", "Our DFT code, r²SCAN single point with band energies (4 atoms, 4,056 k-points, bands at 618 k-points, spin-polarised): 20 s on 16 vCPUs (AMD EPYC).", "Our DFT code, r²SCAN single point with density of states (4 atoms, 2,662 k-points, spin-polarised): 10 s on 16 vCPUs (AMD EPYC).", "Our DFT code, r²SCAN+SOC single point with density of states (4 atoms, 2,662 k-points): 36 s on 16 vCPUs (AMD EPYC).", "Together these used 2.1 vCPU-hours."]}}